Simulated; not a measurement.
{"formula": "Ba3Al2N4", "space_group": "Pnna", "property": "orbital make-up of the electronic states", "method": {"name": "r²SCAN, with Löwdin's projections of the states", "program": "our DFT code", "known_error": "In our tests on 61 crystals, our DFT code and VASP agreed within 0.05 eV on a centre and 1 point on a share nine times in ten, but another choice of orbitals often changes a share by 10 to 60% of itself, and typically moves a centre by 0.1 eV, or by 0.3 for an early metal's d and 0.7 for a metal's p."}, "notes": ["Our DFT code projects the states on free atoms' orbitals, made orthogonal by Löwdin's method, and our own script averages over energy, so counts and shares are approximate.", "A shell's centre is the mean energy of the middle 80% of its filled states, over all its element's atoms, and its marks are the means around their 10% and 90% points. Its count includes its share of the bonds, so a formally empty shell has one too.", "What a shell has below the lowest energy that is counted, as in the 2s bands of N, O and F, is left out, so its count can be short.", "Energies are from the valence-band top, and states are counted down to −12 eV, or −17 for Ba 5p. A shell may have gaps between its marks, so its centre is a mean and needn't be a level. Weight in a distant band can pull a mark far out, and the centre too.", "The shares of the highest filled and the lowest empty state are means over any states that are degenerate with them. Those within 0.3 eV can differ, since a flatter band nearby can outweigh that state.", "The rest of the states lies in shells that aren't named, such as most elements' outer s, or in no orbital, as between the atoms. At the lowest empty state it is so large that the named shells are a poor description. Most metals' empty p shells aren't projected on, so their neighbours' counts and shares take in part of that weight.", "The empty d shell of Ba is projected on for the shares, and not for the counts.", "The d shell of Ba is wide enough to take in part of the neighbours' states, so its weight in the filled states can be too high.", "These states are calculated without spin–orbit coupling, which would split Ba 5p.", "The remaining notes are on the crystal's structure and ground state.", "The gap in r²SCAN is typically 20 to 30% too narrow, by our tests."], "structure": {"cell": {"a": 6.208, "b": 10.192, "c": 10.07}, "sites": [["Ba", "4c", 0.25, 0, 0.0925], ["Ba", "8e", 0.1174, 0.156, 0.4144], ["Al", "4c", 0.25, 0, 0.7682], ["Al", "4d", 0.6736, 0.25, 0.25], ["N", "8e", 0.0354, 0.0991, 0.6721], ["N", "8e", 0.1436, 0.6452, 0.633]], "relaxed_in": "r²SCAN", "starting_structure": "a calculated one from the Materials Project"}, "values": {"filled_shells": {"Ba 5p": {"electrons_per_atom": 5.9, "centre_eV": -12.5, "lower_mark_eV": -14.1, "upper_mark_eV": -11.4}, "Al 3p": {"electrons_per_atom": 1.0, "centre_eV": -2.69, "lower_mark_eV": -7.6, "upper_mark_eV": -1.5}, "N 2p": {"electrons_per_atom": 4.6, "centre_eV": -1.71, "lower_mark_eV": -3.7, "upper_mark_eV": -0.5}}, "shares_within_0.3_eV_of_the_valence_band_top_percent": {"N 2p": 87, "Ba 5d": 7, "the rest": 5}, "shares_within_0.3_eV_of_the_conduction_band_bottom_percent": {"Ba 5d": 60, "N 2p": 7, "Al 3p": 3, "the rest": 29}, "shares_of_the_highest_filled_state_percent": {"N 2p": 89, "Ba 5d": 5, "the rest": 5}, "shares_of_the_lowest_empty_state_percent": {"Ba 5d": 51, "N 2p": 4, "Al 3p": 3, "the rest": 43}}, "ground_state": {"method": "r²SCAN", "program": "our DFT code", "energy_above_hull_meV_per_atom": 0, "magnetic_order": "none"}, "notes_on_the_results": {"notes": ["The highest energy at which Ba 5p holds most of the states is −11.11 eV, and the next band begins 6.70 eV above that."]}, "run_times": {"this_property": ["Our DFT code, r²SCAN single point with density of states, 2 runs (36 atoms, 36 k-points, 324-point k-mesh for the density of states): 77 to 86 s each on 16 vCPUs (AMD EPYC).", "Of these, the runs added for the analysis of the shells (methods run: r²SCAN) used 21 vCPU-minutes.", "Of these, the runs added for the analysis of the band edges (methods run: r²SCAN) used 23 vCPU-minutes.", "A calculation may also rest on runs that weren't added for it."]}}